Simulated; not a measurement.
{"formula": "Bi2WO6", "space_group": "Aea2", "property": "barrier to an ion's migration", "of": {"ion": "O", "charge": -2, "mechanism": "vacancy", "path": "the easiest"}, "method": {"name": "r²SCAN in a supercell, on paths from nudged elastic bands in the learned potential PET-MAD", "program": "The DFT code, with UPET 0.3.1 and ASE 3.30 for the paths", "known_error": "For doubly charged ions in crystals without moments we have compared only four barriers with measurements, which plain r²SCAN missed by 0.1 to 0.3 eV, three of them too low."}, "notes": ["The barrier is the least energy, above the lowest form of one isolated vacancy, at which the hops that were found join into an endless path. The energy to make the vacancy, its binding to other defects, and zero-point motion are left out.", "The supercell has 72 atoms and repeats every 7.8 Å, with the crystal's lattice held. The vacancy is made by removing O²⁻, against a uniform background charge, so no polaron goes with it.", "The potential's own values come from structures that the learned potential PET-MAD relaxed and DFT didn't. The potential was trained on r²SCAN, and has no notion of charge.", "Within one search, any second potential only recalculates the energies, with no atom moved, and its figures aren't given here.", "An element's sites are numbered in the order in which the structure lists them.", "Fixed settings of the search for hops, unless a run says otherwise: BFGS relaxes the defect's forms to 0.015 eV/Å or for 150 steps, whichever comes first. A band starts with 5 to 9 images between its ends, and has springs of 1 eV/Å² and the improved tangent. FIRE moves it to 0.3 eV/Å or for 25 steps, and then, with its top image climbing and looser limits for the others, to 0.04 eV/Å or for 80 steps. A band that passes a resting place is split there. A top image that hasn't settled is then moved on its own, by BFGS. A hop is given up if its ends relax to other places, if over 0.12 eV/Å is left on its top image, or if an atom jumps over 2.2 Å between images. In a larger cell BFGS relaxes each form and saddle to 0.01 eV/Å or for 110 steps, with a saddle kept from moving along its band. Any band still running 120 minutes into the search is stopped, and so is any relaxation at 180 minutes.", "Fixed settings of DFT's correction of a hop: it takes up to 10 quasi-Newton steps, which start from the potential's force constants and move no atom over 0.2 Å. They end once the next is predicted to change the energy by under 0.02 eV, or 0.06 after the last that is allowed, and that change is added. A saddle whose first forces reach 0.15 eV/Å (rms) is also tested by a step off it, if any step is left.", "The values leave out spin–orbit coupling."], "caution": "Some of these results are doubtful; see the notes after them.", "structure": {"cell": {"a": 5.496, "b": 16.562, "c": 5.518}, "sites": [["Bi", "8b", 0.0246, 0.1733, 0], ["W", "4a", 0, 0, 0.463], ["O", "8b", 0.0774, 0.1071, 0.3889], ["O", "8b", 0.2341, 0.2494, 0.7131], ["O", "8b", 0.2434, 0.4795, 0.1703]], "relaxed_in": "r²SCAN", "starting_structure": "a calculated one from the Materials Project"}, "values": {"barrier_eV": 0.39, "path_crosses_the_crystal": "along c", "hops_calculated_in_DFT": [{"between": "O2 and O2", "length_Å": 2.76, "direction": "in the ac plane", "saddle_above_the_lowest_form_eV": 0.39}, {"between": "O2 and O2", "length_Å": 2.75, "direction": "along a", "saddle_above_the_lowest_form_eV": 0.58}], "energy_above_the_lowest_form_eV": {"O2": 0.0, "O1": 0.36}, "neighbours_of_the_moving_ion": {"at_the_limiting_saddle": "2 Bi at 2.07 to 2.14 Å and 5 O at 2.79 to 3.00 Å", "nearest_other_atom_there": "Bi at 2.89 Å", "nearest_Bi_there_had_they_not_moved": "1.88 to 2.05 Å", "nearest_Bi_when_it_is_on_its_lattice_site": "3 at 2.18 to 2.33 Å"}, "by_the_learned_potential_alone": {"barrier_without_size_correction_eV": null, "energies_along_the_limiting_hop_without_size_correction_eV": [0.0, 0.11, 0.28, 0.41, 0.44, 0.27, 0.0], "limiting_hop_bows_by_Å": 0.3}}, "ground_state": {"method": "r²SCAN", "program": "dft", "energy_above_hull_meV_per_atom": 0, "magnetic_order": "none"}, "notes_on_the_results": {"notes": ["As the potential relaxes it in this supercell, without DFT, the vacancy is lowest at O2. It is 0.31 eV higher at O1. A plain vacancy at O3 isn't stable.", "The barrier isn't corrected for the strain between the defect and its periodic copies, which is often worth 0.1 eV. The potential's correction, from a cell of 288 atoms (15.6 Å), wasn't applied, since its energies, on structures that it relaxed and DFT didn't, shift there against each other by up to 0.48 eV, which is more than strain would explain, so the cell's size may matter more than usual. By a sum over point charges, the charge's interaction with its copies makes the barrier too high by about 0.9 eV divided by the static permittivity, which wasn't calculated.", "On the potential's vacancy and saddle, r²SCAN found forces of 0.19 eV/Å (rms). Relaxing them in r²SCAN moved atoms by up to 0.07 Å. That took 1 step for the vacancy and 1 step for the saddle.", "No barrier is given for all three directions, since the search in the learned potential failed to reach the saddle of a hop that may decide the barrier, and a second search, in PET-OMat, gave no sound path either.", "The potential's own barrier has no value, since the top of a hop that may decide the barrier changes from 0.71 to 0.35 eV between supercells of 72 and 288 atoms. Taken as they stand, its energies give 0.44 eV in this supercell.", "The search follows a limited number of forms and hops, and can miss a lower path. Of 33 candidate hops, 12 were followed to a saddle, and 1 of those proved to be several hops in a row.", "The remaining notes are on the crystal's structure and ground state.", "Without spin–orbit coupling, a wide gap in r²SCAN of an oxide of Bi is typically within about 10% of the measured edge of absorption."]}, "run_times": {"this_property": ["The learned potential PET-MAD, relaxations and nudged elastic bands for a vacancy's hops (71 atoms, at least 12 paths, minima and saddles relaxed again with 287 atoms): 93 min on 16 vCPUs (AMD EPYC).", "The learned potential PET-MAD, finite-difference Hessian to precondition DFT's steps, 4 runs (71 atoms): 64 to 77 s each on 4 vCPUs (Intel Xeon), summing to 4.6 min.", "r²SCAN single point, 10 runs (71 atoms, 1 k-point, charged cell): 28 to 32 s each on 4 vCPUs (AMD EPYC), summing to 4.9 min.", "Together these used 25 vCPU-hours."]}}